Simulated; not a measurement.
{"series": "Crystals of M(C14H18Si2)(NEt2)2 (C14H18Si2 is C[Si]1(C)c2ccc[c-]2[Si](C)(C)c2ccc[c-]21; NEt2 is CC[N-]CC)", "what_changes": "the metal M, or the crystal's form", "about": "These values are gathered from the members' own records, and the series may have further members that aren't given here. A pair of members is compared in the methods that have both. The methods disagree on it if two put it in opposite orders, each by more than any stated margin, and it's otherwise too close to tell if one is within that margin. Signs are counted likewise. A percentage is null where the mean size is within the margin. Agreement between methods doesn't show that they're right.", "quantities": [{"quantity": "the static energy of sublimation, in kJ/mol", "methods_and_checks": ["Plane-wave PAW DFT in VASP 6.6.1, at 520 eV, without spin–orbit coupling. rev-vdW-DF2 relaxed the crystal, with its cell and in its starting symmetry unless a mode at Γ proved clearly unstable, and the free molecule. r²SCAN-D4, r²SCAN+rVV10 and, in all but the dearest crystals, PBE0-D4 are single points on those structures. The compound is taken to stay this crystal and to evaporate whole: melting, other crystal forms, the loss of a ligand and decomposition weren't calculated, so a value doesn't show that it can be sublimed. In a check against measurements, rev-vdW-DF2 met our marks for enthalpies and temperatures, but missed our mark for changes between like compounds. They're mostly halides, carbonyls, cyclopentadienyls and β-diketonates, with no amide or alkoxide. Some vibrations, single points and gases' shapes were redone after its first scores. On 69 measured crystals the enthalpy's mean error was 13% in rev-vdW-DF2, 13% in r²SCAN-D4, 19% in r²SCAN+rVV10 and 11% in PBE0-D4, with biases of +8%, +3%, +17% and +3%. Part of that is the measurements', as two of one compound differ by 13% on average, in the 39 that have several. In rev-vdW-DF2 the change between 92 like pairs was off by 14 kJ/mol (81% of its mean size), with the right sign in 40 of the 53 changes of 10 kJ/mol or more. On 29, the kelvins at which a measured pressure is reached were off by 8%, 12%, 8% and 12%, in that order of methods, and the pressures by a mean 1.0, 1.6, 1.0 and 1.7 powers of ten. For the 16 metal-organics, hypothetical packings included, log10 of the calculated pressure over the measured one averaged +1.2, +1.9, +0.1 and +2.4, and 9 M(acac)3's entropies of sublimation were 12 to 20% too high, which r²SCAN+rVV10's high enthalpies offset. Hypothetical packings were off by 24% in 25 enthalpies and 15% in 6 temperatures, in rev-vdW-DF2. The worst temperature, ZrBr4's, was off by -44%."], "members": [{"member": "Ti(C14H18Si2)(NEt2)2 in P2_1/c, hypothetical, packed as its analogue in COD 4077258", "note": "In the gas Ti–C is over 6% from the crystal's length, so the molecule's own bonding changes as it leaves.", "rev-vdW-DF2": 120.0, "r²SCAN-D4": 97.8, "r²SCAN+rVV10": 123.1, "PBE0-D4": 89.3}, {"member": "Zr(C14H18Si2)(NEt2)2 in P2_1/c, COD 4077258", "rev-vdW-DF2": 147.4, "r²SCAN-D4": 125.3, "r²SCAN+rVV10": 149.3, "PBE0-D4": 119.5}, {"member": "Hf(C14H18Si2)(NEt2)2 in P2_1/c, hypothetical, packed as its analogue in COD 4077258", "rev-vdW-DF2": 147.6, "r²SCAN-D4": 125.0, "r²SCAN+rVV10": 149.6, "PBE0-D4": 119.3}], "agreement": {"margin": 2.0, "all methods": {"on_each_member's_sign": {"agree": 3, "disagree": 0}, "on_each_pair's_order": {"agree": 2, "disagree": 0, "too_close_to_tell": 1}}, "r²SCAN-D4 against rev-vdW-DF2": {"on_each_member's_sign": {"agree": 3, "disagree": 0}, "on_each_pair's_order": {"agree": 2, "disagree": 0, "too_close_to_tell": 1}, "mean_difference": -22.3, "mean_absolute_difference_as_percent_of_the_mean_size": 16.1, "mean_absolute_difference_in_changes_between_members_as_percent_of_their_mean_size": 1.8}, "r²SCAN+rVV10 against rev-vdW-DF2": {"on_each_member's_sign": {"agree": 3, "disagree": 0}, "on_each_pair's_order": {"agree": 2, "disagree": 0, "too_close_to_tell": 1}, "mean_difference": 2.33, "mean_absolute_difference_as_percent_of_the_mean_size": 1.7, "mean_absolute_difference_in_changes_between_members_as_percent_of_their_mean_size": 4.3}, "PBE0-D4 against rev-vdW-DF2": {"on_each_member's_sign": {"agree": 3, "disagree": 0}, "on_each_pair's_order": {"agree": 2, "disagree": 0, "too_close_to_tell": 1}, "mean_difference": -29.0, "mean_absolute_difference_as_percent_of_the_mean_size": 20.9, "mean_absolute_difference_in_changes_between_members_as_percent_of_their_mean_size": 10.1}}}]}